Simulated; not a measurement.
{"guest": "Ga", "face": "Cu(100)", "about": "Ga in place of Cu, from the face inwards. That bears on whether it gathers at the face of a growing film of Cu, or is buried in it.", "method": "Plane-wave PAW DFT in VASP 6.6.1, with its usual datasets at 450 eV. rev-vdW-DF2 made the structures, from the proposals of the learned potential PET-MAD. RPBE, BEEF-vdW and r²SCAN+rVV10 are single points on those, with all lengths scaled to each one's own lattice. The face is an ideal one, in a small cell with no other defect, and energies are electronic unless they say otherwise. The slab is Cu63, 10.8 Å thick with its lowest 18 atoms held, in a cell of 0.59 nm² by 24.3 Å. Its k-mesh is 3×3 for structures and 7×7 for energies, which are extrapolated from a Gaussian smearing of 0.2 eV, and have a dipole correction. The slab's runs have no spin, and each state was tested for a magnet from one start in rev-vdW-DF2. Against rev-vdW-DF2's, lengths are +2.0% in RPBE, +1.6% in BEEF-vdW, -1.0% in r²SCAN+rVV10. The guest is counted from GaH3 less 3/2 H2, in the gas, and the atom that it replaces from solid Cu.", "search": "One Cu atom was replaced in each of 4 of its planes. At each site, PET-MAD relaxed 32 starts up to 1.5 Å off the site, and DFT the lowest one or two that stayed within 2.4 Å of it and left the other atoms on theirs. Any structure in which whole planes of the film had slid was set aside, even if lower, since these values are for the unfaulted film. The guest may be lower between the atoms, on top of the face, or where a neighbour has filled the site, none of which is sought here, and nor is any barrier.", "known_errors": ["Our check against measurements, mostly quoted ones, had only lone atoms in pure metals, with no halogen and only two on a lattice site. It added the interstitials' zero-point energies. For the deepest H's energy against the enthalpy of solution in the bulk, in 14 cases (H), rev-vdW-DF2 was off by a mean 0.11 eV (24% of their mean size), and by 21% in the changes between them, which met our mark. The first figure is 42% in RPBE, 52% in BEEF-vdW and 23% in r²SCAN+rVV10. For the face's state against the deepest, beside the enthalpy of segregation, in 15 cases (C, S, Si and H), rev-vdW-DF2 was off by a mean 0.29 eV (23% of their mean size), and by 56% in the changes between them, which missed our mark. The first figure is 25% in RPBE, 25% in BEEF-vdW and 30% in r²SCAN+rVV10. Those on a lattice site were off by 0.70 eV (50%) and 0.75 eV (79%), against measurements that we had marked beforehand as weak.", "In random samples, the differences between a case's states and tops moved by a mean 0.01 eV (1% of their mean size) and at most 0.10 eV, in 174 cases, with two more k-points each way in rev-vdW-DF2. Lone atoms' formation energies then moved by a mean 0.01 eV (1% of their mean size) and at most 0.14 eV, in 171 cases. The Bader charges' grid wasn't tested.", "Our DFT code, a second code with its own datasets, differed on the energies between states and tops by a mean 0.02 eV (1% of their mean size) and at most 0.14 eV, in 122 cases, and in r²SCAN+rVV10 by a mean 0.02 eV (1% of their mean size) and at most 0.15 eV, in 122 cases. It didn't repeat the formation energies.", "On lattice sites, a larger slab moved those differences in rev-vdW-DF2 by a mean 0.11 eV (13% of their mean size) and at most 0.53 eV, in 18 cases, and the formation energies by a mean 0.09 eV (5% of their mean size) and at most 0.59 eV, in 20 cases.", "Between the atoms, a larger slab moved those differences in rev-vdW-DF2 by a mean 0.08 eV (4% of their mean size) and at most 0.37 eV, in 9 cases, and the formation energies by a mean 0.05 eV (4% of their mean size) and at most 0.20 eV, in 9 cases.", "With three times the starts, on the same potential, 1 of 119 states and 1 of 15 tops were new or over 0.05 eV lower."], "sites": [{"site_under_the_outermost_atoms_Å": 0.0, "the_guest_lies": "in the site", "formation_energy_eV": {"rev-vdW-DF2": -2.23, "RPBE": -1.81, "BEEF-vdW": -1.99, "r²SCAN+rVV10": -2.37, "range": "0.56 eV, 27% of their mean size", "signs": "agree"}, "energy_over_that_at_5.4_Å_eV": {"rev-vdW-DF2": -0.36, "RPBE": -0.28, "BEEF-vdW": -0.26, "r²SCAN+rVV10": -0.39, "range": "0.13 eV, 40% of their mean size", "signs": "agree"}, "in_rev-vdW-DF2": {"move_off_the_site_Å": 0.19, "height_over_the_clean_face's_outermost_atoms_Å": 0.19, "nearest_neighbours_Å": {"Cu": [2.56, 2.56, 2.56, 2.56, 2.66, 2.66, 2.66, 2.66]}, "bader_charge_e": 0.2, "largest_move_of_a_film_atom_Å": 0.02, "it_and_its_neighbours_Å": "Ga 0.00 0.00 0.19; Cu 0.00 -2.55 0.02; Cu -2.55 0.00 0.02; Cu 0.00 2.55 0.02; Cu 2.55 0.00 0.02; Cu -1.28 -1.28 -1.76; Cu -1.28 1.28 -1.76; Cu 1.28 -1.28 -1.76; Cu 1.28 1.28 -1.76"}}, {"site_under_the_outermost_atoms_Å": 1.8, "the_guest_lies": "in the site", "formation_energy_eV": {"rev-vdW-DF2": -1.78, "RPBE": -1.43, "BEEF-vdW": -1.61, "r²SCAN+rVV10": -1.9, "range": "0.47 eV, 28% of their mean size", "signs": "agree"}, "energy_over_that_at_5.4_Å_eV": {"rev-vdW-DF2": 0.1, "RPBE": 0.09, "BEEF-vdW": 0.11, "r²SCAN+rVV10": 0.09, "range": "0.02 eV, of values near zero", "signs": "agree"}, "in_rev-vdW-DF2": {"move_off_the_site_Å": 0.04, "height_over_the_clean_face's_outermost_atoms_Å": -1.71, "nearest_neighbours_Å": {"Cu": [2.54, 2.54, 2.54, 2.54, 2.57, 2.57, 2.57, 2.57, 2.58, 2.58, 2.58, 2.58]}, "bader_charge_e": 0.3, "largest_move_of_a_film_atom_Å": 0.07, "it_and_its_neighbours_Å": "Ga 0.00 0.00 -1.71; Cu -1.29 -1.29 0.06; Cu 1.29 1.29 0.06; Cu 1.29 -1.29 0.06; Cu -1.29 1.29 0.06; Cu 0.00 -2.57 -1.72; Cu -2.57 0.00 -1.72; Cu 0.00 2.57 -1.72; Cu 2.57 0.00 -1.72; Cu 1.28 1.28 -3.54; Cu -1.28 1.28 -3.54; Cu -1.28 -1.28 -3.54; Cu 1.28 -1.28 -3.54"}}, {"site_under_the_outermost_atoms_Å": 3.6, "the_guest_lies": "in the site", "formation_energy_eV": {"rev-vdW-DF2": -1.86, "RPBE": -1.52, "BEEF-vdW": -1.72, "r²SCAN+rVV10": -1.97, "range": "0.45 eV, 25% of their mean size", "signs": "agree"}, "energy_over_that_at_5.4_Å_eV": {"rev-vdW-DF2": 0.01, "RPBE": 0.01, "BEEF-vdW": 0.01, "r²SCAN+rVV10": 0.02, "range": "0.01 eV, of values near zero", "signs": "too near zero to tell"}, "in_rev-vdW-DF2": {"move_off_the_site_Å": 0.03, "height_over_the_clean_face's_outermost_atoms_Å": -3.52, "nearest_neighbours_Å": {"Cu": [2.56, 2.56, 2.56, 2.56, 2.58, 2.58, 2.58, 2.58, 2.58, 2.58, 2.58, 2.58]}, "bader_charge_e": 0.26, "largest_move_of_a_film_atom_Å": 0.06, "it_and_its_neighbours_Å": "Ga 0.00 0.00 -3.52; Cu -2.56 0.00 -3.52; Cu 0.00 -2.56 -3.52; Cu 2.56 0.00 -3.52; Cu 0.00 2.56 -3.52; Cu 1.28 1.28 -1.69; Cu 1.28 -1.28 -1.69; Cu 1.28 1.28 -5.36; Cu -1.28 1.28 -1.69; Cu -1.28 -1.28 -1.69; Cu -1.29 1.28 -5.36; Cu 1.28 -1.29 -5.36; Cu -1.29 -1.29 -5.36"}}, {"site_under_the_outermost_atoms_Å": 5.4, "the_guest_lies": "in the site", "formation_energy_eV": {"rev-vdW-DF2": -1.88, "RPBE": -1.53, "BEEF-vdW": -1.73, "r²SCAN+rVV10": -1.99, "range": "0.46 eV, 26% of their mean size", "signs": "agree"}, "in_rev-vdW-DF2": {"move_off_the_site_Å": 0.03, "height_over_the_clean_face's_outermost_atoms_Å": -5.33, "nearest_neighbours_Å": {"Cu": [2.57, 2.57, 2.57, 2.57, 2.58, 2.58, 2.58, 2.58, 2.58, 2.58, 2.58, 2.58]}, "bader_charge_e": 0.26, "largest_move_of_a_film_atom_Å": 0.08, "it_and_its_neighbours_Å": "Ga 0.00 0.00 -5.33; Cu 0.00 2.57 -5.33; Cu -2.57 0.00 -5.33; Cu 2.57 0.00 -5.33; Cu 0.00 -2.57 -5.33; Cu -1.28 1.28 -3.50; Cu 1.29 1.28 -3.50; Cu -1.28 -1.29 -3.50; Cu 1.29 -1.29 -3.50; Cu -1.28 1.28 -7.16; Cu 1.28 1.28 -7.16; Cu 1.28 -1.29 -7.16; Cu -1.28 -1.29 -7.16"}}], "run_times": ["rev-vdW-DF2 single points on a crystal at several volumes in VASP (1 atoms): 406 s on 16 vCPUs (AMD EPYC).", "RPBE single points on a crystal at several volumes in VASP (1 atoms): 24 s on 16 vCPUs (AMD EPYC).", "BEEF-vdW single points on a crystal at several volumes in VASP (1 atoms): 333 s on 16 vCPUs (AMD EPYC).", "r²SCAN+rVV10 single points on a crystal at several volumes in VASP (1 atoms): 81 s on 16 vCPUs (AMD EPYC).", "a search with the learned potential PET-MAD, 5 runs (63 atoms): 40 to 87 s each on 16 vCPUs (AMD EPYC, Intel Xeon).", "rev-vdW-DF2 relaxation of a slab in VASP, with the learned potential PET-MAD choosing the steps, 7 runs (63 atoms): 699 to 1,058 s each on 16 vCPUs (AMD EPYC, Intel Xeon).", "rev-vdW-DF2 single point on a slab in VASP, with Bader's charges by critic2, 5 runs (63 atoms): 1,086 to 1,488 s each on 16 vCPUs (AMD EPYC, Intel Xeon).", "RPBE, BEEF-vdW and r²SCAN+rVV10 single points on a slab in VASP, 5 runs (63 atoms): 6,794 to 9,555 s each on 16 vCPUs (AMD EPYC, Intel Xeon).", "rev-vdW-DF2 test for spin in VASP, 5 runs (63 atoms): 1,351 to 1,765 s each on 16 vCPUs (AMD EPYC, Intel Xeon).", "rev-vdW-DF2 relaxation of a molecule, and its single points in four functionals, in VASP, 2 runs (2 to 4 atoms): 132 to 321 s each on 16 vCPUs (AMD EPYC)."]}